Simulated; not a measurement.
{"formula": "Mg2Ga2Sn", "space_group": "P4/mbm", "property": "optical response and colour of a metal", "method": {"name": "r²SCAN", "program": "dft", "known_error": "In our tests on 21 metals, its reflectance near 633 nm missed the measured one by 4 percentage points in the median, but by 19 to 28 in copper, TiN and AuAl₂, and in an earlier test by 38 in VN."}, "notes": ["The spectrum is that of independent particles, without local fields or spin–orbit coupling. The free electrons' damping isn't calculated, but taken as 0.1 eV. The transitions between bands are smeared by 0.1 eV, and their lifetimes, which would smooth peaks and dips, are left out.", "A reflectance is a flat surface's at normal incidence, and the colour is that of its mirror reflection in daylight. They and ε are means over polarisations. The film is free-standing and has that mean ε, and the sunlight is AM1.5G. The sphere is far smaller than the wavelength, and a value for a range is a mean over photon energy. The dip is the lowest clear local minimum from 390 to 750 nm, and its place is only rough.", "The lowest plasmon is taken as the first energy at which ε₁ rises through zero with an ε₂ under 2, or under 5 if that zero is sharp. The strongest peak of energy loss can lie far higher. Over 8 eV ε₁ often grazes zero, so the plasmon can be many eV wide, and another zero could have counted. Its energy hasn't been tested against measurement.", "The remaining notes are on the crystal's structure and ground state.", "r²SCAN puts grey tin, the reference for Sn, about 0.1 eV per atom too far below white tin, the metal (against the real difference in Mehl et al., arXiv:2010.07168). So a metal's formation energy can be about 0.1 eV too high for each Sn atom, as our fit to measured intermetallics also finds, with a wide scatter. That changes its energy above the hull only where elemental Sn is a competing phase."], "structure": {"cell": {"a": 7.984, "c": 3.198}, "sites": [["Mg", "4g", 0.181, 0.681, 0], ["Ga", "4h", 0.3835, 0.8835, 0.5], ["Sn", "2b", 0, 0, 0.5]], "relaxed_in": "r²SCAN", "starting_structure": "a calculated one from the Alexandria database"}, "values": {"unscreened_plasma_energy_of_free_electrons_eV": 8.03, "least_unscreened_plasma_energy_over_polarisations_eV": 7.48, "polarisation_of_plasmon_and_onset": "along c", "lowest_plasmon_eV": 13.24, "interband_onset_eV": null, "reflectance_percent": {"450 nm": 83, "550 nm": 88, "633 nm": 90, "650 nm": 90}, "permittivity_at_633_nm": {"ε1": -36, "ε2": 15}, "dip_in_reflectance": {"wavelength_nm": 390, "reflectance_percent": 68}, "interband_ε2": {"0.5 eV": 120, "0.75 eV": 99, "1 eV": 82, "1.25 eV": 56, "1.5 eV": 31, "2 eV": 13, "3 eV": 6.9, "5 eV": 2.6}, "plasmonic_quality_−ε1/ε2_at_633_nm": 2.4, "colour_CIELAB": {"L*": 95, "a*": 1, "b*": 3, "C*": 3}, "sunlight_absorbed_by_an_opaque_piece_percent": 13, "daylight_through_a_10_nm_film_percent": 18, "width_of_hyperbolic_range_eV": 0.0, "absorption_of_a_small_sphere_in_water_um2_per_um3": {"400 to 700 nm": 9.7, "700 to 1350 nm": 0.93}, "mean_interband_ε2_from_800_to_2500_nm": 75}, "ground_state": {"method": "r²SCAN", "program": "dft", "energy_above_hull_meV_per_atom": 116, "magnetic_order": "none"}, "notes_on_the_results": {"notes": ["The free electrons' plasma energy is 8.03 eV (7.5 across c and 9.0 along c). The plasmon is given for light polarised along c, where the crystal conducts best. That polarisation's ε₁ first rises through zero at 3.17 eV, but with an ε₂ of 7.3 that is too damped to count as a plasmon. The lowest zero that is sharp, or has little loss, is the plasmon at 13.24 eV.", "Up to 8 eV, the mean ε₂ of the transitions between bands has a local peak of 9.5 at 3.5 eV. For light polarised along c, the ε₂ of the transitions between bands is already over 1 at 0.3 eV, the lowest energy that is looked at, so no onset is given. A clear window, in which it stays under 1 just above the plasmon, is looked for only where the plasmon lies under 5 eV.", "At 633 nm, depending on the polarisation, it reflects 87% across c and 95% along c, a contrast of 8 points.", "Between 0.5 and 5 eV, a small sphere of it in water absorbs with its most prominent peak at 2.99 eV, where its cross-section for each volume is 33 μm² per μm³ and ε is −4.2 + 3.7i for the polarisation that absorbs most. By 5 eV that cross-section has risen further, to 66. The sphere's plasmon needs ε₁ near −3.5 and a small ε₂.", "From 3.17 eV to 3.33 eV, ε₁ is negative for one polarisation and positive for another. But to count as hyperbolic it has to be larger in size than ε₂ in both, and no such range is 0.05 eV wide. Within that stretch it comes nearest at 3.24 eV, where ε is −17 + 6.8i across c and 0.96 + 10i along c."]}, "run_times": {"this_property": ["r²SCAN single point with independent-particle optics (10 atoms, 288 k-points, 144-point k-mesh for the optics, 123 bands, k·p interpolation between the k-points): 1.7 min on 4 vCPUs (AMD EPYC)."]}}